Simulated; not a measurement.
{"formula": "Ca6Mg5Ga", "space_group": "Immm", "property": "optical response and colour of a metal", "method": {"name": "r²SCAN", "program": "dft", "known_error": "In our tests on 21 metals, its reflectance near 633 nm missed the measured one by 4 percentage points in the median, but by 19 to 28 in copper, TiN and AuAl₂, and in an earlier test by 38 in VN."}, "notes": ["The spectrum is that of independent particles, without local fields or spin–orbit coupling. The free electrons' damping isn't calculated, but taken as 0.1 eV. The transitions between bands are smeared by 0.1 eV, and their lifetimes, which would smooth peaks and dips, are left out.", "A reflectance is a flat surface's at normal incidence, and the colour is that of its mirror reflection in daylight. They and ε are means over polarisations. The film is free-standing and has that mean ε, and the sunlight is AM1.5G. The sphere is far smaller than the wavelength, and a value for a range is a mean over photon energy.", "The lowest plasmon is taken as the first energy at which ε₁ rises through zero with an ε₂ under 2, or under 5 if that zero is sharp. The strongest peak of energy loss can lie far higher. Over 8 eV ε₁ often grazes zero, so the plasmon can be many eV wide, and another zero could have counted. Its energy hasn't been tested against measurement."], "values": {"unscreened_plasma_energy_of_free_electrons_eV": 4.31, "least_unscreened_plasma_energy_over_polarisations_eV": 4.09, "polarisation_of_plasmon_and_onset": "none, as they are those of the mean ε", "lowest_plasmon_eV": 10.1, "interband_onset_eV": null, "reflectance_percent": {"450 nm": 58, "550 nm": 63, "633 nm": 60, "650 nm": 60}, "permittivity_at_633_nm": {"ε1": -7.1, "ε2": 12}, "interband_ε2": {"0.5 eV": 52, "0.75 eV": 17, "1 eV": 8.7, "1.25 eV": 12, "1.5 eV": 12, "2 eV": 12, "3 eV": 5.6, "5 eV": 2.0}, "plasmonic_quality_−ε1/ε2_at_633_nm": 0.6, "colour_CIELAB": {"L*": 83, "a*": -3, "b*": 3, "C*": 5}, "sunlight_absorbed_by_an_opaque_piece_percent": 32, "daylight_through_a_10_nm_film_percent": 38, "width_of_hyperbolic_range_eV": 0.0, "absorption_of_a_small_sphere_in_water_um2_per_um3": {"400 to 700 nm": 31, "700 to 1350 nm": 7.7}, "mean_interband_ε2_from_800_to_2500_nm": 16}, "structure": {"cell": {"a": 5.5, "b": 7.87, "c": 16.553}, "sites": [["Ca", "4g", 0, 0.2695, 0], ["Ca", "8l", 0, 0.2391, 0.3415], ["Mg", "2b", 0, 0.5, 0.5], ["Mg", "4i", 0, 0, 0.1666], ["Mg", "4j", 0.5, 0, 0.3203], ["Ga", "2c", 0.5, 0.5, 0]], "relaxed_in": "r²SCAN", "starting_structure": "a calculated one from the Alexandria database"}, "ground_state": {"method": "r²SCAN", "program": "dft", "energy_above_hull_meV_per_atom": 40, "magnetic_order": "none"}, "notes_on_the_results": {"notes": ["The free electrons' plasma energy is 4.31 eV (4.4 along a, 4.1 along b and 4.4 along c). With the transitions between bands, the lowest plasmon lies at 10.10 eV, where the mean ε₁ rises through zero and ε₂, with the free electrons' part, is 0.15.", "Up to 8 eV, the mean ε₂ of the transitions between bands has local peaks of 12 at 1.4 eV and 2.6 at 5.7 eV. It is already over 1 at 0.3 eV, the lowest energy that is looked at, so no onset is given. A clear window, in which it stays under 1 just above the plasmon, is looked for only where the plasmon lies under 5 eV.", "At 633 nm, depending on the polarisation, it reflects 59% along a, 61% along b and 61% along c, a contrast of 2 points.", "Between 0.5 and 5 eV, a small sphere of it in water absorbs with its most prominent peak at 4.44 eV, where its cross-section for each volume is 170 μm² per μm³ and ε is −2.6 + 2.1i for the polarisation that absorbs most. The sphere's plasmon needs ε₁ near −3.5 and a small ε₂."]}, "run_times": {"this_property": ["r²SCAN single point with independent-particle optics (12 atoms, 200 k-points, 100-point k-mesh for the optics, 191 bands, k·p interpolation between the k-points): 1.9 min on 4 vCPUs (AMD EPYC)."]}}